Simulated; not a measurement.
{"formula": "SnNb3O6", "space_group": "P6_3/mcm", "property": "Raman spectrum", "method": {"name": "harmonic modes at Γ, from force constants by perturbation theory in r²SCAN", "program": "The DFT code, with our own scripts for the modes and their symmetries", "known_error": "In our tests on 8 metals, half of 23 measured Raman lines were met within 2.1%, but three were 13 to 15% off."}, "notes": ["Only a few kinds of bond are examined in naming a mode's motion, so it may also stretch others.", "The lines' areas aren't calculated.", "The k-points can move a metal's low modes far: in our tests a denser mesh raised one by half in one metal, and made a large imaginary one real in another.", "Wavevectors q are in the reciprocal axes of the conventional cell.", "The values leave out spin–orbit coupling."], "caution": "Some of these results are doubtful; see the notes after them.", "values": {"lines_allowed_by_symmetry": 11, "strongest_line_cm-1": null, "strongest_line_percent_of_area": null, "strongest_line_efficiency_1e-9_per_cm_per_sr": null, "total_efficiency_1e-9_per_cm_per_sr": null, "lines": [{"frequency_cm-1": 33, "symmetry": "E2g", "kinetic_energy_and_motion": "Nb 75%, O 25%"}, {"frequency_cm-1": 150, "symmetry": "E2g", "kinetic_energy_and_motion": "Nb 93%"}, {"frequency_cm-1": 334, "symmetry": "E2g", "kinetic_energy_and_motion": "Nb 93%"}, {"frequency_cm-1": 409, "symmetry": "E1g", "kinetic_energy_and_motion": "O 100%; stretches Nb–O"}, {"frequency_cm-1": 428, "symmetry": "E2g", "kinetic_energy_and_motion": "O 87%; stretches Nb–O"}, {"frequency_cm-1": 439, "symmetry": "E1g", "kinetic_energy_and_motion": "O 100%; stretches Nb–O"}, {"frequency_cm-1": 451, "symmetry": "E2g", "kinetic_energy_and_motion": "O 81%, Nb 19%; stretches Nb–O"}, {"frequency_cm-1": 464, "symmetry": "A1g", "kinetic_energy_and_motion": "O 100%; stretches Nb–O"}, {"frequency_cm-1": 470, "symmetry": "E1g", "kinetic_energy_and_motion": "O 100%; stretches Nb–O"}, {"frequency_cm-1": 560, "symmetry": "E2g", "kinetic_energy_and_motion": "O 93%; stretches Nb–O"}, {"frequency_cm-1": 619, "symmetry": "A1g", "kinetic_energy_and_motion": "O 100%; stretches Nb–O"}], "optical_modes_by_where_symmetry_allows_them": {"Raman": "2A1g + 3E1g + 6E2g", "infrared": "4A2u + 6E1u", "neither Raman nor infrared": "2A1u + A2g + 2B1g + 3B1u + 4B2g + B2u + 4E2u"}}, "structure": {"cell": {"a": 5.088, "c": 12.616}, "sites": [["Sn", "2b", 0, 0, 0], ["Nb", "2a", 0, 0, 0.25], ["Nb", "4c", "1/3", "2/3", 0.25], ["O", "12k", 0.3296, 0, 0.1511]], "relaxed_in": "r²SCAN", "starting_structure": "a guess, made by putting other elements into a known structure and scaling its cell"}, "ground_state": {"method": "r²SCAN", "program": "dft", "energy_above_hull_meV_per_atom": 202, "magnetic_order": "none"}, "notes_on_the_results": {"notes": ["In r²SCAN the crystal has no gap, so any laser would be in resonance.", "The lowest frequency is too near zero to tell whether the crystal would distort, since for such a vibration a real one under 57 cm⁻¹ can't be told from an imaginary one.", "An imaginary mode, A2u at 40i cm⁻¹, isn't Raman-active, and so isn't among the lines.", "Its harmonic spectrum, by frozen waves, has a mode of 50i cm⁻¹ at q = (1/4, 1/4, 0), so the crystal may distort at 0 K, and all of this is for the undistorted structure."]}, "run_times": {"this_property": ["r²SCAN DFPT Γ-point phonons with their ground state (20 atoms, 400 k-points): 31 min on 16 vCPUs (AMD EPYC)."]}}